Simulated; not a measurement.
{"molecule": "SiHFCl2", "what": "The cross section and rate for the ionisation of dichlorofluorosilane by electrons, with its polarisability, in the gas", "formula": "HCl2FSi", "about": "Each species is calculated as one molecule in vacuum, in its lowest form found. Molecules are chosen to fill series, and some have never been made.", "series": ["The ions of MHFCl2, in the gas", "The ions of SiFCl2X, in the gas", "The ions of SiHCl2X, in the gas", "The ions of SiHFX2, in the gas", "The ions of SiHFClₙ, in the gas"], "method": {"structure": "The lowest form found of the neutral, a singlet, from starts that the learned potential OrbMol-v2 proposed. It was relaxed in ωB97X-D3(BJ), in PySCF.", "cross_section": "The binary-encounter-Bethe (BEB) model of Kim and Rudd (Phys. Rev. A 50, 3954), a formula with no fitted constant, on the binding and kinetic energies of Hartree–Fock orbitals from PySCF 2.15.1. Those are in def2-TZVP. The level with the largest share (94%) of the orbital that ωB97X-D3(BJ)'s ion lacks is moved to ωB97M-V's vertical ionisation energy, as is any that lies above that, and the others keep Hartree–Fock's energies, which are often too deep. The rates depend strongly on those levels, so they're rougher than the peak. It's the total over all the ions that a collision gives, but leaves out excitation followed by autoionisation. Orbitals of like energies are listed together. Atoms beyond Ne have that basis uncontracted, and SBKJC core potentials, after Huo and Kim (Chem. Phys. Lett. 319, 576). Ionisation from those cores is left out.", "on_G₀W₀'s_levels": "The same sum, on ωB97X-D3(BJ)'s orbitals in that basis, with their binding energies from PySCF's G₀W₀ (density-fitted, by analytic continuation), and with no level moved. Each estimates a band of the photoelectron spectrum, without spin–orbit coupling, though beyond about 20 eV a real band often breaks up into satellites. Levels that DFT puts deeper than 40 eV only keep DFT's energies, and are marked so. A level's make-up is Löwdin's, in the free atoms' orbitals.", "dipole_and_polarisability": "ωB97M-V without its VV10 term, in PySCF, with all electrons in x2c-TZVPPall and diffuse functions. The polarisability is the electronic part alone, from the dipole in small static fields."}, "checks_against_measurements": ["On 13 measured peak cross sections of main-group molecules (etchants, CO2 and halides of Si, Ga, Ge and Sn), BEB on Hartree–Fock's levels is off by a mean of 1.54 Å² (20.6%), and it misses the limits that were set beforehand (20% in values, 50% in their differences, and 85% of those with the right sign). Its mean signed error is -9.8%, and its largest is 3.71 Å². Its differences between related molecules are 38% off, and 10 of the 11 that are clearly not zero have the right sign. On those 13, BEB on G₀W₀'s levels is off by 22.7%, and misses the limits too. On 7 more (alcohols, oxides of nitrogen and C2H2), which are too few to judge, the two are off by 12.5% and 20.6%, or 16.1% and 19.5% with a rough value for SiMe4.", "The rates, and the cross sections away from the peak, aren't checked.", "On 240 measured photoelectron bands up to 20 eV, of 50 small closed-shell molecules with no metal (matched in order), G₀W₀ is off by a mean of 0.24 eV (1.6%) and at most 1.0 eV, which passes the limit of 3% that was set beforehand. On 58 measured first bands of closed shells, many with heavy atoms, G₀W₀ is off by a mean of 0.15 eV (1.3%) and at most 0.5 eV, which passes the limit of 3% that was set beforehand. Radicals' aren't checked.", "On 16 measured polarisabilities (of hydrides, halides, three metallocenes and OsO4), ωB97M-V is off by a mean of 0.31 Å³ (3.6%), which passes the limit of 6% that was set beforehand, as do its trends. Its mean signed error is -2.2%, and its largest is 0.93 Å³. Its differences between related molecules are 11% off, and 23 of the 23 that are clearly not zero have the right sign."], "vertical_ionisation_energy_eV": {"ωB97M-V": 12.2, "PBE0-D3(BJ)": 11.91, "r²SCAN-D4": 11.72, "B2GP-PLYP-D3(BJ)": 12.16, "CCSD(T)": 12.34}, "Hartree–Fock_orbitals_[binding_eV,kinetic_eV,electrons]": [[13.0, 24.8, 2, "moved to the ionisation energy"], [13.3, 23.7, 4], [13.9, 24.0, 2], [15.3, 24.9, 2], [15.3, 28.2, 2], [18.1, 36.0, 2], [19.0, 74.5, 4], [21.5, 58.9, 2], [30.3, 14.9, 2], [31.1, 13.8, 2], [44.0, 102.2, 2], [716.1, 1013.4, 2]], "BEB_cross_section_Å²": {"15 eV": 0.601, "20 eV": 2.62, "30 eV": 5.81, "50 eV": 8.6, "70 eV": 9.3, "100 eV": 9.17, "200 eV": 7.39, "500 eV": 4.38, "1000 eV": 2.67}, "its_peak": {"eV": 78, "Å²": 9.35}, "BEB_rate_coefficient_for_Maxwellian_electrons_m³_per_s": {"kT = 2 eV": {"value": 8.4e-17, "with_the_methods'_highest_and_lowest_ionisation_energies": [8.1e-17, 9.5e-17]}, "kT = 3 eV": {"value": 1e-15, "with_the_methods'_highest_and_lowest_ionisation_energies": [1e-15, 1.1e-15]}, "kT = 5 eV": {"value": 8.9e-15, "with_the_methods'_highest_and_lowest_ionisation_energies": [8.8e-15, 9.3e-15]}, "kT = 10 eV": {"value": 5.6e-14, "with_the_methods'_highest_and_lowest_ionisation_energies": [5.5e-14, 5.7e-14]}}, "on_G₀W₀'s_levels": {"G₀W₀_levels_[binding_eV,kinetic_eV,electrons,make-up]": [[12.6, 24.8, 4, "86% Cl 3p"], [12.8, 25.3, 2, "97% Cl 3p"], [13.3, 26.0, 2, "89% Cl 3p"], [14.5, 36.0, 4, "57% Cl 3p, 21% F 2p"], [16.9, 56.1, 4, "57% F 2p"], [16.9, 66.0, 2, "74% F 2p"], [19.5, 45.4, 2, "43% F 2p"], [25.9, 15.1, 2, "85% Cl 3s"], [26.5, 14.0, 2, "78% Cl 3s"], [38.1, 102.2, 2, "86% F 2s"], [674.3, 1012.9, 2, "100% F 1s", "DFT's"]], "BEB_cross_section_Å²": {"15 eV": 0.792, "20 eV": 3.05, "30 eV": 6.51, "50 eV": 9.49, "70 eV": 10.2, "100 eV": 10.0, "200 eV": 8.05, "500 eV": 4.76, "1000 eV": 2.89}, "its_peak": {"eV": 78, "Å²": 10.2}, "BEB_rate_coefficient_for_Maxwellian_electrons_m³_per_s": {"kT = 2 eV": 1e-16, "kT = 3 eV": 1.2e-15, "kT = 5 eV": 1e-14, "kT = 10 eV": 6.3e-14}, "agreement": "Its first level, at 12.43 eV, is 2% above ωB97M-V's vertical ionisation energy without its spin–orbit shift. Its peak is 10% above that on Hartree–Fock's levels, and its rate at kT = 3 eV is 19% above theirs."}, "in_ωB97M-V": {"dipole_moment_D": 1.03, "mean_polarisability_Å³": 7.67}, "atoms_in_ωB97X-D3(BJ)_Å": "Si 0.000 0.000 0.000; H 0.373 -1.415 -0.046; F 0.037 0.597 -1.468; Cl 1.305 1.039 1.143; Cl -1.875 0.213 0.728", "run_times": ["ωB97X-D3(BJ) relaxations of a neutral species, with its vibrations, and its single points in four functionals and with spin–orbit coupling, and its ions at that structure, its Hartree–Fock orbitals and its dipole in small fields, in PySCF (5 atoms): 200 s on 4 vCPUs (AMD EPYC).", "ωB97X-D3(BJ) single points of a neutral and its cation, with the neutral's Hartree–Fock orbitals and G0W0 levels, in PySCF (5 atoms): 39 s on 4 vCPUs (AMD EPYC)."]}